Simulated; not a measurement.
{"formula": "Ti5Cr", "space_group": "Cmmm", "property": "electric field gradients and quadrupole couplings", "method": {"name": "r²SCAN", "program": "dft", "known_error": "In our tests on 74 crystals, none a known magnet or with a U, 83 quadrupole couplings lay typically 10% from the measured ones, but small ones can be far off, and in four salts with nearly degenerate d orbitals Fe's Mössbauer splittings were mostly 1.6 to 3 times too large."}, "notes": ["The gradients are for atoms at rest. Vzz is the tensor's principal value of largest size. A coupling is the size of eQVzz/h, for the isotope's tabulated quadrupole moment Q (Stone, IAEA, INDC(NDS)-0833, 2021). A site's number counts its element's sites in the structure's order.", "The gradients are those of the magnetic state, whose order, uneven filling of the orbitals or slight distortion can give a site a gradient or an asymmetry that the structure's symmetry forbids. Where it makes a site's atoms differ, the largest is given. An NQR line leaves out the hyperfine field of that order, which would split it.", "The remaining notes are on the crystal's structure and ground state.", "r²SCAN puts the magnetic metals Cr, Fe and Co too low in energy beside many of their compounds, so one that has been made can seem unstable, most of all where that element is among its competing phases.", "r²SCAN can give a metal moments that are too large, or that the real one lacks, and can choose the wrong order."], "caution": "Some of these results are doubtful; see the notes after them.", "values": {"sites": {"Ti1": {"Vzz_1e21_V_per_m2": -0.48, "asymmetry": 0.53, "Vzz_axis": "along b", "isotope": "49Ti", "quadrupole_coupling_size_MHz": 2.84, "highest_NQR_line_MHz": 0.591}, "Ti2": {"Vzz_1e21_V_per_m2": 0.17, "asymmetry": 0.31, "Vzz_axis": "along b", "isotope": "49Ti", "quadrupole_coupling_size_MHz": 1.03, "highest_NQR_line_MHz": 0.218}, "Ti3": {"Vzz_1e21_V_per_m2": 0.42, "asymmetry": 0.28, "Vzz_axis": "along a", "isotope": "49Ti", "quadrupole_coupling_size_MHz": 2.49, "highest_NQR_line_MHz": 0.529}, "Cr": {"Vzz_1e21_V_per_m2": 1.97, "asymmetry": 0.4, "isotope": "53Cr", "quadrupole_coupling_size_MHz": 7.15, "highest_NQR_line_MHz": 3.67}}}, "structure": {"cell": {"a": 4.59, "b": 13.758, "c": 3.234}, "sites": [["Ti", "2a", 0, 0, 0], ["Ti", "4i", 0, 0.3367, 0], ["Ti", "4j", 0, 0.1655, 0.5], ["Cr", "2c", 0.5, 0, 0.5]], "relaxed_in": "r²SCAN", "starting_structure": "a calculated one from the Alexandria database"}, "ground_state": {"method": "r²SCAN", "program": "dft", "energy_above_hull_meV_per_atom": 56, "magnetic_order": "antiferromagnetic"}, "notes_on_the_results": {"notes": ["At Ti2, a coarser mesh of k-points changes the gradient by 7%.", "At Cr, a coarser mesh of k-points may change the gradient by up to a quarter, or by 0.04 × 10²¹ V/m² where it is small."]}, "run_times": {"this_property": ["r²SCAN single point with electric field gradients, 2 runs (12 atoms, spin-polarised): 27 s (480 k-points) and 50 s (960 k-points) on 16 vCPUs (AMD EPYC)."]}}